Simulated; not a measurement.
{"formula": "CsFeMo2O8", "space_group": "P-3m1", "property": "effective masses", "method": {"name": "r²SCAN+U without spin–orbit coupling or phonons, as the bare bands' conductivity masses, averaged over each edge's carriers at 300 K", "program": "The DFT code and BoltzTraP2 26.3.1"}, "notes": ["A carrier's mass is the harmonic mean over directions.", "The distance to the next band is the least at one k-point, among the states within 0.1 eV of the edge.", "The masses are averaged over magnetic domains.", "The moments are held in their order, which a real crystal may have lost at 300 K. Another order, even of nearly the same energy, can halve or double a heavy mass.", "Values are capped at 50 mₑ. A heavier mass is only rough, and the interpolation's noise can make it far too light.", "These masses can depend strongly on the U, and with the same U two codes differed by a quarter in one of our tests. Real carriers in such a crystal may hop as small polarons, which are left out.", "The remaining notes are on the crystal's structure and ground state.", "In our tests on oxides, the gap in r²SCAN with a U missed measured ones by 0.5 eV on average, and was about as often too wide as too narrow.", "r²SCAN+U can choose the wrong magnetic order, or give one to a crystal that really has none."], "caution": "Some of these results are doubtful; see the notes after them.", "structure": {"cell": {"a": 5.726, "c": 8.026}, "sites": [["Cs", "1a", 0, 0, 0], ["Fe", "1b", 0, 0, 0.5], ["Mo", "2d", "1/3", "2/3", 0.2856], ["O", "2d", "1/3", "2/3", 0.0708], ["O", "6i", 0.1626, 0.8374, 0.3535]], "relaxed_in": "r²SCAN+U (U = 2.5 eV on Fe and 2.7 eV on Mo)", "starting_structure": "a calculated one from the Materials Project"}, "values": {"electron_mass_mₑ": 3.3, "electron_masses_by_direction_mₑ": {"in the ab plane": 2.2, "along c": "over 50"}, "electron_density_of_states_mass_mₑ": 6.3, "effective_density_of_conduction_states_at_300_K_per_cm3": 4e+20, "distance_to_the_next_conduction_band_of_its_spin_eV": 0.09, "hole_mass_mₑ": 6.2, "hole_masses_by_direction_mₑ": {"in the ab plane": 4.2, "along c": "over 50"}, "hole_density_of_states_mass_mₑ": 8.8, "effective_density_of_valence_states_at_300_K_per_cm3": 6.6e+20, "distance_to_the_next_valence_band_of_its_spin_eV": 0.01}, "ground_state": {"method": "r²SCAN+U", "program": "dft", "energy_above_hull_meV_per_atom": 0, "magnetic_order": "antiferromagnetic", "kind_of_order_is_decided_in_this_method": false}, "notes_on_the_results": {"notes": ["Electrons: 2.17 mₑ in the ab plane and 420 along c, with a harmonic mean of 3.25. Their density-of-states mass, with all bands and valleys, is 6.28 mₑ. At the edge's own wavevector, the next band of its spin lies 0.19 eV higher. Among the states within 0.1 eV of the edge, that vertical distance falls to about 0.09 eV.", "Holes: 4.18 mₑ in the ab plane and 140 along c, with a harmonic mean of 6.17. Their density-of-states mass, with all bands and valleys, is 8.83 mₑ. At the edge's own wavevector, the next band of its spin lies 0.07 eV lower. Among the states within 0.1 eV of the edge, that vertical distance falls to about 0.01 eV.", "The magnetic cell is twice as large as the crystal's primitive cell. That folds the bands, so the next band can be the same one, brought from another wavevector.", "The remaining notes are on the crystal's structure and ground state.", "The magnetic order is undecided, since the lowest states are too close to rank with confidence.", "The gap depends on the order: in r²SCAN+U and on the same k-points, another state, with a net moment of 5.0 μB per formula unit, has a gap that is 0.20 eV narrower."], "on_the_method": {"known_error": "We have no test on magnets or on bands as narrow as its electrons' and holes', whose masses depend strongly on the functional and the U, and whose real carriers often hop as small polarons."}}, "run_times": {"this_property": ["r²SCAN+U single point with band energies, 5 runs (24 atoms, 144 k-points, spin-polarised): from 30 s (bands at 40 k-points) to 2.0 min (bands at 320 k-points) on 16 vCPUs (AMD EPYC), summing to 7.6 min.", "BoltzTraP2, band interpolation and Boltzmann transport (24 atoms, 26 bands, 542 irreducible k-points): 10 s on 4 vCPUs (AMD EPYC).", "Together these used 2.0 vCPU-hours."]}}